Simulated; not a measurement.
{"formula": "Ba2MgFe2B2P4O18", "space_group": "P1", "property": "relaxed structure and formation energy", "method": {"name": "r²SCAN+U (U = 2.5 eV on Fe)", "program": "dft", "known_error": "On oxides and halides with a U in our tests, it missed measured formation enthalpies by 0.03 eV per atom and volumes by 1% on average. Its competing phases and elements may have used any of our builds. Put on one zero, their energies agreed within 0.13 meV per atom in nine of ten, but about one magnetic run in fifty ended in another state."}, "notes": ["The hull is built from a list of measured and predicted phases of these elements, in the same method. Most of those were relaxed by a learned potential and then loosely by DFT, which in a few left the potential's cell as it was.", "The energies of the metals with a U, and of O₂, F₂ and Cl₂, each have a shift that is fitted to measured formation enthalpies.", "A label such as Ba1 counts that element's sites, in the structure's order.", "In our tests on oxides, the gap in r²SCAN with a U missed measured ones by 0.5 eV on average, and was about as often too wide as too narrow.", "r²SCAN+U can choose the wrong magnetic order, or give one to a crystal that really has none."], "caution": "Some of these results are doubtful; see the notes after them.", "values": {"formation_energy_eV_per_atom": -2.655, "energy_above_hull_meV_per_atom": 85, "band_gap_eV": 2.96, "gap_is_direct": false, "least_direct_gap_eV": 3.26, "density_g_per_cm3": 3.62, "volume_Å3_per_atom": 13.37, "magnetic_order": "ferrimagnetic", "kind_of_order_is_decided_in_this_method": true, "net_moment_μB_per_formula_unit": 0.0, "dimensions_of_bonding": 3, "is_polar": true, "nearest_neighbours_Å": {"B–O": 1.29, "P–O": 1.51, "Fe–O": 1.91, "Mg–O": 1.93, "Ba–O": 2.64}, "neighbours": {"Ba1": "9 O at 2.64 to 2.96 Å [1 more O at 3.69 Å]", "Ba2": "9 O at 2.69 to 3.44 Å [2 more O at 3.64 to 3.74 Å]", "Mg": "5 O at 1.93 to 2.30 Å [distorted MgO₅ square pyramid; 1 more O at 2.72 Å]", "Fe1 and Fe2": "5 O at 1.91 to 2.23 Å [FeO₅ square pyramid]", "B1 and B2": "3 O at 1.29 to 1.44 Å", "P1, P2, P3 and P4": "4 O at 1.51 to 1.63 Å", "O1, O5 and O12": "1 P at 1.53 to 1.54 Å, 1 Mg at 1.93 to 2.01 Å and 1 Ba at 2.74 to 2.84 Å", "O2, O3, O4, O6 and O10": "1 P at 1.51 to 1.52 Å, 1 Fe at 2.07 to 2.21 Å (P–O–Fe 126 to 143°) and 1 Ba at 2.68 to 3.00 Å", "O7 and O18": "1 P at 1.54 to 1.55 Å, 1 Fe at 2.08 to 2.11 Å (P–O–Fe 130 to 137°) and 2 Ba at 2.82 to 2.97 Å", "O8": "1 B at 1.29 Å and 1 Fe at 1.91 Å (B–O–Fe 141°)", "O9 and O14": "1 B at 1.38 to 1.42 Å, 1 P at 1.61 Å (B–O–P 128 to 140°) and 1 Ba at 3.09 to 3.44 Å", "O11": "1 B at 1.41 Å, 1 P at 1.60 Å (B–O–P 134°) and 1 Ba at 2.96 Å", "O13": "1 P at 1.51 Å and 2 Ba at 2.75 and 2.89 Å", "O15": "1 P at 1.51 Å, 1 Fe at 2.23 Å (P–O–Fe 136°) and 1 Ba at 2.64 Å", "O16": "1 B at 1.44 Å, 1 P at 1.63 Å (B–O–P 129°) and 1 Mg at 2.30 Å", "O17": "1 B at 1.34 Å, 1 Fe at 2.05 Å and 1 Mg at 2.06 Å"}, "shortest_distances_of_other_pairs_Å": {"Mg–B": 2.54, "Ba–P": 3.35, "Ba–Mg": 3.46, "Mg–Fe": 3.5, "Ba–Fe": 3.58, "Ba–B": 3.78}, "lowest_mixture_of_other_formulas": [{"formula": "BaBPO5", "space_group": "P3_121", "share_of_atoms": 0.552, "formation_energy_eV_per_atom": -2.999, "structure_is_from": "the Materials Project"}, {"formula": "Fe3(PO4)2", "space_group": "P2_1/c", "share_of_atoms": 0.299, "formation_energy_eV_per_atom": -2.156, "structure_is_from": "the Materials Project"}, {"formula": "Mg3(PO4)2", "space_group": "P2_1/c", "share_of_atoms": 0.149, "formation_energy_eV_per_atom": -2.946, "structure_is_from": "the Materials Project"}], "energy_above_that_mixture_meV_per_atom": 85}, "structure": {"cell": {"a": 5.333, "b": 8.173, "c": 9.071, "alpha": 85.84, "beta": 89.51, "gamma": 79.43}, "sites": [["Ba", "1a", 0, 0, 0], ["Ba", "1a", 0.4953, 0.2312, 0.4247], ["Mg", "1a", 0.0244, 0.6669, 0.2605], ["Fe", "1a", 0.0508, 0.9041, 0.5643], ["Fe", "1a", 0.4537, 0.3061, 0.885], ["B", "1a", 0.678, 0.607, 0.9504], ["B", "1a", 0.8013, 0.5993, 0.4994], ["P", "1a", 0.4903, 0.8086, 0.3026], ["P", "1a", 0.5293, 0.91, 0.7872], ["P", "1a", 0.9716, 0.3701, 0.1419], ["P", "1a", 0.9843, 0.2947, 0.6583], ["O", "1a", 0.077, 0.4231, 0.2851], ["O", "1a", 0.1828, 0.2753, 0.0523], ["O", "1a", 0.248, 0.3341, 0.6802], ["O", "1a", 0.2708, 0.867, 0.7546], ["O", "1a", 0.3143, 0.7595, 0.1884], ["O", "1a", 0.344, 0.9386, 0.3971], ["O", "1a", 0.4923, 0.0474, 0.8972], ["O", "1a", 0.5007, 0.5266, 0.919], ["O", "1a", 0.5835, 0.6393, 0.4057], ["O", "1a", 0.6788, 0.9507, 0.6515], ["O", "1a", 0.7113, 0.7613, 0.881], ["O", "1a", 0.7296, 0.858, 0.2326], ["O", "1a", 0.7573, 0.2733, 0.167], ["O", "1a", 0.7932, 0.4555, 0.5865], ["O", "1a", 0.8497, 0.2458, 0.7966], ["O", "1a", 0.8724, 0.5549, 0.0618], ["O", "1a", 0.9901, 0.6866, 0.4847], ["O", "1a", 0.9978, 0.1664, 0.5401]], "relaxed_in": "r²SCAN+U (U = 2.5 eV on Fe)", "before_relaxation": {"source": "a calculated one from the Materials Project", "space_group": "P1", "cell": {"a": 5.392, "b": 8.347, "c": 9.128, "alpha": 85.75, "beta": 89.63, "gamma": 79.98}, "sites": [["Ba", "1a", 0, 0, 0], ["Ba", "1a", 0.4904, 0.2231, 0.4159], ["Mg", "1a", 0.0276, 0.6628, 0.2617], ["Fe", "1a", 0.0488, 0.8966, 0.5653], ["Fe", "1a", 0.4549, 0.302, 0.8748], ["B", "1a", 0.6807, 0.6039, 0.9442], ["B", "1a", 0.7991, 0.5897, 0.4974], ["P", "1a", 0.4914, 0.8021, 0.3031], ["P", "1a", 0.5278, 0.9064, 0.7874], ["P", "1a", 0.9744, 0.3704, 0.1346], ["P", "1a", 0.9798, 0.2839, 0.6495], ["O", "1a", 0.0845, 0.4217, 0.2775], ["O", "1a", 0.1816, 0.2786, 0.0425], ["O", "1a", 0.2438, 0.3224, 0.6714], ["O", "1a", 0.2694, 0.863, 0.7555], ["O", "1a", 0.3168, 0.7551, 0.1864], ["O", "1a", 0.3435, 0.93, 0.3965], ["O", "1a", 0.4919, 0.0443, 0.8954], ["O", "1a", 0.5151, 0.5205, 0.9031], ["O", "1a", 0.5791, 0.6346, 0.4061], ["O", "1a", 0.6786, 0.9427, 0.651], ["O", "1a", 0.7058, 0.7624, 0.8853], ["O", "1a", 0.7326, 0.8516, 0.2359], ["O", "1a", 0.7629, 0.2719, 0.1621], ["O", "1a", 0.7912, 0.4416, 0.5754], ["O", "1a", 0.8458, 0.2367, 0.7885], ["O", "1a", 0.8721, 0.5527, 0.0572], ["O", "1a", 0.988, 0.6759, 0.4877], ["O", "1a", 0.9896, 0.1571, 0.5314]]}}, "notes_on_the_results": {"notes": ["DFT reaches this structure both by itself and after a learned potential has taken the relaxation's first steps. No distortion of lower symmetry was looked for, except any that an order of spins or orbitals brings, so the crystal may be unstable against one.", "Through its 9 O, Ba1 shares edges with 1 Mg, 2 Fe and 3 P, and corners with 3 Ba, 1 Fe, 1 B and 3 P. Through its 9 O, Ba2 shares edges with 2 Fe, 1 B and 2 P, and corners with 3 Ba, 1 Mg, 1 Fe and 5 P. Through its 5 O, Mg shares edges with 1 Ba and 1 P, and corners with 1 Ba, 1 Fe, 2 B and 2 P. Through its 5 O, Fe1 shares edges with 2 Ba, and corners with 1 Ba, 1 Mg, 1 B and 4 P. Through its 5 O, Fe2 shares edges with 2 Ba, and corners with 1 Ba, 1 B and 4 P. Through its 3 O, B1 shares corners with 1 Ba, 1 Mg, 1 Fe and 2 P. Through its 3 O, B2 shares an edge with 1 Ba, and corners with 1 Mg, 1 Fe and 2 P. Through its 4 O, P1 shares corners with 4 Ba, 2 Mg, 1 Fe and 1 B. Through their 4 O, P2 and P4 each share edges with 2 Ba, and corners with 1 Ba, 3 Fe and 1 B. Through its 4 O, P3 shares edges with 1 Ba and 1 Mg, and corners with 2 Ba, 1 Fe and 1 B.", "The formation energy is relative to bcc Ba, hcp Mg, Fe's fitted energy, α-rhombohedral B, black P (measured enthalpies usually start from red P or else from white P, which lies higher) and O₂'s fitted energy.", "Another structure of this formula, one from the Materials Project in space group P1 too but with its atoms arranged differently, lies 75 meV per atom below the crystal. That structure has a formation energy of −2.729 eV per atom and 12.1 Å³ per atom, and is listed with 29 atoms in its primitive cell. On its own mesh of k-points, that structure's gap is 3.2 eV in r²SCAN+U (a full calculation may find another magnetic order, and a gap that differs by about 1 eV).", "Occupations of the d shells' natural orbitals, out of 1 for each spin, with U = 2.5 eV on Fe: Fe1, majority 1.00 × 3, 0.99 × 2 and minority 0.99, 0.10, 0.06, 0.04, 0.02; Fe2, majority 1.00 × 3, 0.99 × 2 and minority 0.99, 0.11, 0.06, 0.04, 0.03.", "The electrons with a U may settle in several states, and this is the lowest that a search found in this cell.", "The band gap runs from the top of the valence bands at the zone-boundary point k = (0, 0.5, 0) in the spin of the positive moments to the bottom of the conduction bands at Γ in the other. The least direct gap within one spin lies at Γ. Here k is in the reciprocal axes of the conventional cell."]}, "run_times": {"relaxation_and_ground_state": ["The learned potential PET-OMat, first guess at the structure, which DFT may not use (29 atoms): 13 s on 4 vCPUs (AMD EPYC).", "r²SCAN+U single point, 29 runs: from 14 s (29 atoms, 32 k-points, light settings) to 2.7 min (29 atoms, 96 k-points, spin-polarised) on 16 vCPUs, summing to 19 min.", "r²SCAN+U single point, 2 runs (29 atoms, 12 k-points, spin-polarised, light settings): 18 to 70 s each on 4 vCPUs.", "r²SCAN+U search for the lowest filling of the orbitals, 3 runs (29 atoms, 8 k-points, spin-polarised, light settings): 2.8 to 12 min each on 4 vCPUs, summing to 24 min.", "r²SCAN+U relaxation, 2 runs (29 atoms, spin-polarised): 25 s (16 k-points, 7 steps) and 2.0 min (32 k-points, 14 steps) on 16 vCPUs (AMD EPYC).", "r²SCAN+U single point with band energies, 2 runs (29 atoms, 96 k-points, spin-polarised): 1.7 min (bands at 29 k-points) and 1.8 min (bands at 106 k-points) on 16 vCPUs.", "Together these used 8.4 vCPU-hours."]}}